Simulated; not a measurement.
{"formula": "Y3Zr4", "space_group": "P6_3/m", "property": "relaxed structure and formation energy", "method": {"name": "r²SCAN", "program": "dft", "known_error": "On alloys and other crystals with few anions or none in our tests, it missed measured formation enthalpies by 0.05 eV per atom and volumes by 1.5% on average. Its competing phases and elements may have used any of our builds. Put on one zero, their energies agreed within 0.13 meV per atom in nine of ten, but about one magnetic run in fifty ended in another state."}, "notes": ["A learned potential took the relaxation's first steps, and DFT finished it. No distortion of lower symmetry was looked for, except any that an order of spins or orbitals brings, so the crystal may be unstable against one.", "The hull is built from a list of measured and predicted phases of these elements, in the same method. Most of those were relaxed by a learned potential and then loosely by DFT, which in a few left the potential's cell as it was.", "In our tests the cohesive energies of 22 transition metals missed by 0.4 eV per atom on average, and a compound carries its elements' errors in proportion.", "The states at the Fermi level are averaged over about 0.1 eV.", "A label such as Zr1 counts that element's sites, in the structure's order.", "The formation energy is relative to hcp Y (ferromagnetic in r²SCAN, unlike the real metal; the moments lower that metal by about 40 meV per Y atom) and ω-Zr (lower in r²SCAN than its usual form).", "Our list of phases has no other structure of this formula, so none was compared."], "values": {"formation_energy_eV_per_atom": 0.095, "energy_above_hull_meV_per_atom": 95, "cohesive_energy_eV_per_atom": 4.92, "band_gap_eV": 0.0, "states_at_fermi_level_per_eV_per_atom": 1.42, "unenhanced_sommerfeld_coefficient_mJ_per_K2_per_mol_of_atoms": 3.34, "density_g_per_cm3": 5.55, "volume_Å3_per_atom": 26.98, "magnetic_order": "none", "dimensions_of_bonding": 3, "is_polar": false, "nearest_neighbours_Å": {"Zr–Zr": 3.2, "Y–Zr": 3.24}, "neighbours": {"Y": "6 Zr at 3.24 to 3.61 Å and 6 Y (4 at 3.39 and 2 at 3.67 Å) [anticuboctahedron]", "Zr1": "9 Zr (6 at 3.23 and 3 at 3.50 Å) and 3 Y at 3.28 Å [anticuboctahedron]", "Zr2": "7 Zr at 3.20 to 3.50 Å and 5 Y at 3.24 to 3.61 Å [anticuboctahedron]"}, "lowest_mixture_of_other_formulas": [{"formula": "Zr", "share_of_atoms": 0.571}, {"formula": "Y", "share_of_atoms": 0.429}], "energy_above_that_mixture_meV_per_atom": 95}, "structure": {"cell": {"a": 9.079, "c": 5.291}, "sites": [["Y", "6h", 0.0584, 0.2571, 0.25], ["Zr", "2c", "1/3", "2/3", 0.25], ["Zr", "6h", 0.499, 0.3921, 0.25]], "relaxed_in": "r²SCAN", "before_relaxation": {"source": "a calculated one from the Open Quantum Materials Database", "space_group": "P6_3/m", "cell": {"a": 8.994, "c": 5.323}, "sites": [["Y", "6h", 0.0558, 0.2549, 0.25], ["Zr", "2c", "1/3", "2/3", 0.25], ["Zr", "6h", 0.4976, 0.3912, 0.25]]}}, "notes_on_the_results": {"notes": ["No lower state came from starting with parallel or opposed spins. The first, coarse run had moments, which died in the relaxation."]}, "run_times": {"relaxation_and_ground_state": ["The learned potential PET-MAD, first guess at the structure, which DFT may not use (14 atoms): 17 s on 4 vCPUs (Intel Xeon).", "r²SCAN single point, 10 runs (14 atoms): from 20 s (112 k-points, light settings) to 56 s (112 k-points, spin-polarised, light settings) on 4 vCPUs, summing to 6.5 min.", "r²SCAN single point (14 atoms, 360 k-points): 11 s on 16 vCPUs (AMD EPYC).", "r²SCAN relaxation, 2 runs (14 atoms, 112 k-points, spin-polarised): 32 s (4 steps) and 45 s (5 steps) on 16 vCPUs (AMD EPYC).", "r²SCAN single point with band energies (14 atoms, 200 k-points, bands at 108 k-points): 14 s on 16 vCPUs (AMD EPYC).", "Together these used 54 vCPU-minutes."]}}